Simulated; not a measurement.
{"formula": "CoAu2Zn5", "space_group": "I4/mmm", "property": "magnetic moments under pressure", "method": {"name": "r²SCAN, from cells of slightly less and more volume with the shape and atoms relaxed, at 0 K", "program": "dft", "known_error": "In our tests of r²SCAN on three strongly magnetic metals, the net moment's fall with pressure was within 12% of the measured one in two of them, but three times too small in YFe₂, and in 29 crystals whose d ln m/d ln V was 1 or more, another meta-GGA found no magnetic order in half, and typically differed by a factor of two in the rest."}, "notes": ["The values leave out spin–orbit coupling.", "The remaining notes are on the crystal's structure and ground state.", "r²SCAN puts the magnetic metals Cr, Fe and Co too low in energy beside many of their compounds, so one that has been made can seem unstable, most of all where that element is among its competing phases.", "r²SCAN can give a metal moments that are too large, or that the real one lacks, and can choose the wrong order."], "caution": "The crystal's structure or ground state is in some doubt; see the notes after the results.", "values": {"log_moment_slope_with_log_volume": 0.7, "hydrostatic_bulk_modulus_GPa": 124}, "structure": {"cell": {"a": 4.282, "c": 12.502}, "sites": [["Co", "2a", 0, 0, 0], ["Au", "4e", 0, 0, 0.2408], ["Zn", "2b", 0, 0, 0.5], ["Zn", "8g", 0, 0.5, 0.1146]], "relaxed_in": "r²SCAN", "starting_structure": "a guess, made by putting other elements into a known structure and scaling its cell"}, "ground_state": {"method": "r²SCAN", "program": "dft", "energy_above_hull_meV_per_atom": 63, "magnetic_order": "antiferromagnetic"}, "notes_on_the_results": {"notes": ["With 2% less and more volume (steps of 0.02 in ln V), and the shape and atoms relaxed, in the same magnetic order, the pressure changes by +2.61 and −2.34 GPa, which is a bulk modulus of 124 GPa. Each 1% of volume changes a by 0.33% and c by 0.33%.", "The integral of the spin density's size, which is 0.25 μB per atom, changes by −1.43% when squeezed and by +1.38% when stretched, so d ln m/d ln V is 0.70.", "The remaining notes are on the crystal's structure and ground state.", "The crystal's relaxation moved far from the starting structure.", "In its magnetic order, a distortion strains the crystal by up to 0.2%, which is averaged out in the structure that is given."]}, "run_times": {"this_property": ["r²SCAN relaxation in a fixed cell, 6 runs (16 atoms, 420 k-points, spin-polarised): from 29 s to 61 s (both of those: 3 steps) on 16 vCPUs (AMD EPYC), summing to 3.9 min."]}}